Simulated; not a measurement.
{"film": "amorphous InGaZnO₄ (cooled at 3 K/ps)", "defect": "an oxygen vacancy", "method": "Plane-wave PAW DFT in VASP 6.6.1, with the potentials In_d, Ga_d_GW, Zn, O and H, at 450 eV, in a periodic amorphous cell of about 72 metal atoms, made self-consistent at the one k-point (¼, ¼, ¼). Each run begins with a rough one in PBEsol, which in a charged cell gives a BRMIX warning, as it starts from neutral atoms. Every run is a single point at a structure that r²SCAN relaxed in our DFT code, in a cell that a learned potential had quenched. A defect's structure is a minimum from a search about one site. It needn't be the lowest there, nor its charge the stable one. The cell has one defect for about 100 O, and a uniform background cancels any charge. Its O are matched to the perfect film's by the least movement, which also names any vacant site, and a distance from the defect is from the nearest of that site and its H. r²SCAN and LAK are meta-GGAs, and HSE06 is a screened hybrid. A hyperfine coupling, as ESR or ENDOR sees it, is between the cell's one unpaired electron and a nucleus, with the atoms at rest, scalar relativity and no spin–orbit coupling. It has an isotropic (Fermi contact) part and a dipolar one, and its principal values include both. The core's polarisation is included for O, and left out for the metals. The nuclear g-factors are 5.586 for ¹H, −0.758 for ¹⁷O, 1.231 for ¹¹⁵In, 1.344 for ⁶⁹Ga and 0.350 for ⁶⁷Zn, from PySCF's table. An atom's spin is that within its own sphere, so the atoms' spins add up to less than one, and H's small sphere holds only about 37% of a neutral H atom's. The spread is the share of the atoms over which the spin lies, by the participation ratio of their spins' sizes. The pattern's standard deviation is that in field of all the ESR lines together, resolved splittings included, from the couplings of all the cell's In, Ga and H, taken as those isotopes, over all directions, at a g of 2 and in a much greater field. It isn't one line's width, and where one nucleus gives most of it, ESR may see separate lines. In, Ga and Zn count as bonded to O within 2.65, 2.35 and 2.5 Å, and to H within 2.45, 2.2 and 2.25, and H to O within 1.3.", "film's_making": "The film is modelled by 8 cubic, periodic and stoichiometric cells of 168 atoms, with no surface and no hydrogen of their own. A learned potential cooled each from a melt, at 3 K/ps from 1,900 to 700 K, at no pressure. r²SCAN relaxed the cells to zero pressure, though a cube keeps a shear stress of about 1 GPa, and aged them: it put a vacancy (neutral, and +2) or a proton at each O, or a hydride beside each metal atom, relaxed, undid that and relaxed again, and kept any form that was over 0.04 eV lower with no O–O or metal–metal bond. A wider search can still find lower ones. A sputtered or ALD film isn't made so, and its structure may differ.", "known_errors": "Such a form is almost never the stable one, and many sites have none. Of about 2,100, 99% lay over the mean of the two neighbouring charges in HSE06, and a neutral H atom by 1.7 to 3.2 eV. In eight small radicals in r²SCAN, each element's largest principal values were on average within 3% of those of PySCF with all electrons. In another, whose spin lies in a p orbital of O, r²SCAN's isotropic part there was 50% too large, and HSE06's 4%. At a Zn with spin in its d shell, the core's term that is left out can exceed the isotropic coupling. In six defects' cells in r²SCAN, four k-points moved the largest isotropic coupling by at most 3%, though in three the gap closed, so a larger cell, which wasn't tried, might not hold the electron so. LAK's and HSE06's values are at r²SCAN's structure, and would differ at their own. No second code has repeated a film.", "lab_check": "Against the largest principal values at ten nuclei, of interstitial Zn in ZnSe, H in CaF₂, muonium in MgO and the radicals ZnH, GaO and InO, HSE06's median miss was 5%, with eight within 30%, which passes our bars of 15% and three quarters. r²SCAN's was 5%, and LAK's 6%. But the only Ga and In among them, in GaO and InO, were 46 and 68% too small in HSE06, 30 and 44% in r²SCAN, and 10 and 12% in LAK. We found no measured coupling of a vacancy, or in a film.", "series": "Hyperfine couplings: oxygen vacancies in amorphous InGaZnO₄ (cooled at 3 K/ps)", "cell": {"name": "cell 1, site 120", "atoms_with_no_defect": "In24 Ga24 Zn24 O96", "side_Å": 12.86, "film's_density_g/cm³": 5.88}, "charge": "+1", "metals_about_the_vacant_site_in_the_perfect_film": "InGaZn2", "atoms_within_4_Å_of_the_defect_or_described_below,_by_their_numbers_in_this_cell,_xyz_in_Å": "the vacant site: 0.00 0.00 0.00; Ga 40: -0.49 -1.63 -0.77; Zn 59: -1.26 -0.06 1.52; Zn 70: 0.35 1.54 -1.68; In 11: 2.16 0.63 1.01; O 86: 1.33 -0.91 2.01; O 134: 1.65 2.22 -0.32; O 156: 1.26 0.04 -2.53; O 80: -1.52 2.02 -1.42; O 107: 0.02 -2.86 0.52; O 108: -2.15 -1.31 -1.46; O 135: -0.49 2.58 1.50; Zn 66: -2.80 0.52 -1.07; O 165: -2.76 1.12 0.80; O 119: 0.49 -2.66 -1.97; Ga 28: -1.83 2.95 0.20; O 150: -0.66 0.57 3.38; O 88: -2.01 -1.62 2.41; O 117: 3.75 0.23 -0.23; Ga 27: 1.57 -1.70 -3.08; In 14: 2.03 -2.89 1.79; In 7: -2.81 -1.28 -3.47; In 1: 0.87 -4.37 -0.71", "electrons": "one more than O²⁻, OH⁻, H⁻ and H₂ need", "spin's_spread": {"r²SCAN": 0.053, "LAK": 0.052, "HSE06": 0.047}, "atom_with_the_most_spin_in_its_sphere": {"r²SCAN": "Ga 40", "LAK": "Ga 40", "HSE06": "Ga 40"}, "nuclei,_which_are_any_H_and_the_atoms_with_the_most_spin_or_contact_density": [{"nucleus": "⁶⁹Ga of atom 40", "neighbours": "O at 1.83, 1.86 and 1.86 Å; nearest metal Zn at 2.88 Å", "from_the_defect_Å": 1.87, "in_the_perfect_film": "O at 1.84, 1.85, 1.85 and 1.87 Å; nearest metal Zn at 2.96 Å", "moved_from_there_Å": 0.08, "spin_in_s,_p_and_d": {"r²SCAN": "0.070 0.083 0.013", "LAK": "0.071 0.083 0.012", "HSE06": "0.073 0.086 0.015"}, "isotropic_coupling_MHz": {"r²SCAN": 1343, "LAK": 1379, "HSE06": 1372}, "principal_values_MHz": {"r²SCAN": [1286, 1292, 1451], "LAK": [1320, 1322, 1496], "HSE06": [1313, 1317, 1485]}}, {"nucleus": "¹⁷O of atom 108", "neighbours_(and_how_many_O_each_metal_has)": "Ga at 1.83 Å (3 O), Zn at 1.99 Å (4 O), In at 2.11 Å (5 O)", "from_the_defect_Å": 2.91, "in_the_perfect_film": "Ga at 1.84 Å (4 O), Zn at 1.99 Å (4 O), In at 2.10 Å (6 O)", "moved_from_there_Å": 0.05, "spin_in_s,_p_and_d": {"r²SCAN": "0.007 0.068 0.000", "LAK": "0.007 0.072 0.000", "HSE06": "0.007 0.067 0.000"}, "isotropic_coupling_MHz": {"r²SCAN": -62.1, "LAK": -64.3, "HSE06": -63.1}, "principal_values_MHz": {"r²SCAN": [-48.3, -48.7, -89.4], "LAK": [-50.9, -51.2, -90.7], "HSE06": [-49.0, -49.7, -90.6]}}, {"nucleus": "⁶⁷Zn of atom 59", "neighbours": "O at 1.94, 2.04 and 2.06 Å; nearest metal Ga at 2.88 Å", "from_the_defect_Å": 1.97, "in_the_perfect_film": "O at 1.97, 1.97, 2.04 and 2.07 Å; nearest metal In at 2.89 Å", "moved_from_there_Å": 0.11, "spin_in_s,_p_and_d": {"r²SCAN": "0.031 0.033 0.008", "LAK": "0.030 0.033 0.009", "HSE06": "0.032 0.033 0.007"}, "isotropic_coupling_MHz": {"r²SCAN": 137, "LAK": 128, "HSE06": 139}, "principal_values_MHz": {"r²SCAN": [129, 131, 149], "LAK": [120, 122, 142], "HSE06": [131, 133, 152]}}, {"nucleus": "¹⁷O of atom 107", "neighbours_(and_how_many_O_each_metal_has)": "Ga at 1.86 Å (3 O), In at 2.12 Å (6 O), In at 2.16 Å (6 O), In at 2.37 Å (6 O)", "from_the_defect_Å": 2.91, "in_the_perfect_film": "Ga at 1.87 Å (4 O), In at 2.12 Å (6 O), In at 2.14 Å (6 O), In at 2.40 Å (6 O)", "moved_from_there_Å": 0.06, "spin_in_s,_p_and_d": {"r²SCAN": "0.005 0.052 0.000", "LAK": "0.005 0.054 0.000", "HSE06": "0.006 0.051 0.000"}, "isotropic_coupling_MHz": {"r²SCAN": -47.3, "LAK": -49.0, "HSE06": -49.0}, "principal_values_MHz": {"r²SCAN": [-36.7, -36.9, -68.3], "LAK": [-38.5, -38.8, -69.8], "HSE06": [-38.3, -38.5, -70.0]}}, {"nucleus": "¹¹⁵In of atom 7", "neighbours": "O at 2.11, 2.12, 2.22, 2.24 and 2.29 Å; nearest metal Zn at 3.00 Å", "from_the_defect_Å": 4.64, "in_the_perfect_film": "O at 2.10, 2.13, 2.24, 2.25, 2.32 and 2.59 Å; nearest metal Zn at 2.99 Å", "moved_from_there_Å": 0.06, "spin_in_s,_p_and_d": {"r²SCAN": "0.006 0.004 0.001", "LAK": "0.006 0.004 0.001", "HSE06": "0.006 0.004 0.001"}, "isotropic_coupling_MHz": {"r²SCAN": 183, "LAK": 151, "HSE06": 176}, "principal_values_MHz": {"r²SCAN": [179, 179, 192], "LAK": [147, 147, 160], "HSE06": [172, 172, 185]}}, {"nucleus": "¹¹⁵In of atom 1", "neighbours": "O at 2.12, 2.12, 2.16, 2.16, 2.18 and 2.57 Å; nearest metal Ga at 2.86 Å", "from_the_defect_Å": 4.51, "in_the_perfect_film": "O at 2.12, 2.12, 2.16, 2.17, 2.18 and 2.49 Å; nearest metal Ga at 2.86 Å", "moved_from_there_Å": 0.05, "spin_in_s,_p_and_d": {"r²SCAN": "0.003 0.001 0.000", "LAK": "0.003 0.001 0.000", "HSE06": "0.003 0.001 0.000"}, "isotropic_coupling_MHz": {"r²SCAN": 90.4, "LAK": 74.2, "HSE06": 88.4}, "principal_values_MHz": {"r²SCAN": [88.9, 89.2, 93.2], "LAK": [72.7, 73.1, 76.9], "HSE06": [86.7, 87.1, 91.3]}}], "ESR_pattern's_standard_deviation_mT": {"whole": {"r²SCAN": 58.3, "LAK": 58.2, "HSE06": 59.0}, "without_the_nucleus_that_adds_most": {"r²SCAN": 22.6, "LAK": 18.5, "HSE06": 21.6}}, "run_times": ["r²SCAN single point with spin, and hyperfine couplings, in VASP (167 atoms): 3,154 s on 16 vCPUs (AMD EPYC).", "LAK single point with spin, and hyperfine couplings, in VASP (167 atoms): 1,528 s on 16 vCPUs (Intel Xeon).", "HSE06 single point with spin, and hyperfine couplings, in VASP (167 atoms): 3,170 s on 32 vCPUs (AMD EPYC)."]}